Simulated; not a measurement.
{"formula": "Rb2Np2S5", "space_group": "Cmce", "property": "Bader charges", "method": {"name": "r²SCAN+rVV10, with Bader's analysis of the density", "program": "our DFT code", "known_error": "In our tests on over 100 crystals, our DFT code's and VASP's mean charges of an element differed by 0.01 e in the median, and by about 0.3 e at most, in perchlorates, where our DFT code's match a calculation with all the electrons."}, "notes": ["A Bader charge is not an oxidation state: in a salt it's usually smaller, and in an alloy it also counts how the atoms share the space.", "Our own script averages the atoms' charges, and gives any maximum of the density on a bond between two like atoms of a non-metal or metalloid to those atoms.", "Electrons between the atoms, as in an electride, count as an atom's unless the density has a maximum there.", "The values leave out spin–orbit coupling.", "The remaining notes are on the crystal's structure and ground state.", "A partly filled 5f shell has several states in r²SCAN, and a calculation can end in one that is up to 0.1 eV per atom above the lowest, with another gap and another ranking of the magnetic orders.", "The ground state's moments on neptunium are the spins alone, without the orbital moments that spin–orbit coupling brings. The real moments on neptunium, and their order, may be quite different, or they may vanish.", "r²SCAN puts the filled 5f levels of neptunium too high and the empty ones too low, which can close a gap, and then makes its magnetic order unreliable.", "r²SCAN+rVV10 can give a metal moments that are too large, or that the real one lacks, and can choose the wrong order."], "caution": "The crystal's structure or ground state is in some doubt; see the notes after the results.", "values": {"mean_charges_e": {"Rb": 0.81, "Np": 2.02, "S": -1.13}, "mean_basin_volumes_Å3": {"Rb": 27.4, "Np": 18.5, "S": 27.9}}, "structure": {"cell": {"a": 15.782, "b": 7.658, "c": 7.662}, "sites": [["Rb", "8d", 0.2076, 0, 0], ["Np", "8f", 0, 0.1617, 0.3381], ["S", "4a", 0, 0, 0], ["S", "16g", 0.107, 0.1441, 0.6439]], "relaxed_in": "r²SCAN+rVV10", "starting_structure": "a calculated one from the Open Quantum Materials Database"}, "ground_state": {"method": "r²SCAN+rVV10", "program": "our DFT code", "energy_above_hull_meV_per_atom": 38, "magnetic_order": "ferromagnetic", "kind_of_order_is_decided_in_this_method": false}, "notes_on_the_results": {"notes": ["The remaining notes are on the crystal's structure and ground state.", "The magnetic order is undecided, since the lowest states are too close to rank with confidence.", "The ground state's bands, in r²SCAN+rVV10, touch or overlap only slightly, and that functional can close a real gap."]}, "run_times": {"this_property": ["Our DFT code, r²SCAN+rVV10 single point with Bader charges (18 atoms, 200 k-points, spin-polarised): 69 s on 16 vCPUs (AMD EPYC)."]}}